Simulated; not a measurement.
{"formula": "Y3ScCu4", "space_group": "P4/mmm", "property": "relaxed structure and formation energy", "method": {"name": "r²SCAN", "program": "dft", "known_error": "On alloys and other crystals with few anions or none in our tests, it missed measured formation enthalpies by 0.05 eV per atom and volumes by 1.5% on average. Its competing phases and elements may have used any of our builds. Put on one zero, their energies agreed within 0.13 meV per atom in nine of ten, but about one magnetic run in fifty ended in another state."}, "notes": ["A learned potential took the relaxation's first steps, and DFT finished it. No distortion of lower symmetry was looked for, except any that an order of spins or orbitals brings, so the crystal may be unstable against one.", "The hull is built from a list of measured and predicted phases of these elements, in the same method. Most of those were relaxed by a learned potential and then loosely by DFT, which in a few left the potential's cell as it was.", "In our tests the cohesive energies of 22 transition metals missed by 0.4 eV per atom on average, and a compound carries its elements' errors in proportion.", "The states at the Fermi level are averaged over about 0.1 eV.", "A label such as Y1 counts that element's sites, in the structure's order.", "The formation energy is relative to hcp Y (ferromagnetic in r²SCAN, unlike the real metal; the moments lower that metal by about 40 meV per Y atom), hcp Sc (ferromagnetic in r²SCAN, unlike the real metal; the moments lower that metal by about 40 meV per Sc atom) and fcc Cu.", "Our list of phases has no other structure of this formula, so none was compared."], "values": {"formation_energy_eV_per_atom": -0.226, "energy_above_hull_meV_per_atom": 23, "cohesive_energy_eV_per_atom": 4.22, "band_gap_eV": 0.0, "states_at_fermi_level_per_eV_per_atom": 0.56, "unenhanced_sommerfeld_coefficient_mJ_per_K2_per_mol_of_atoms": 1.33, "density_g_per_cm3": 5.94, "volume_Å3_per_atom": 19.79, "magnetic_order": "none", "dimensions_of_bonding": 3, "is_polar": false, "nearest_neighbours_Å": {"Sc–Cu": 2.8, "Y–Cu": 2.97}, "neighbours": {"Y1": "8 Cu at 2.97 Å and 6 Y (4 at 3.41 and 2 at 3.51 Å)", "Y2": "8 Cu (4 at 2.99 and 4 at 3.05 Å), 1 Sc at 3.31 Å and 5 Y (4 at 3.41 and 1 at 3.51 Å)", "Sc": "8 Cu at 2.80 Å, 2 Y at 3.31 Å and 4 Sc at 3.41 Å", "Cu1": "8 Y (4 at 2.97 and 4 at 2.99 Å) and 5 Cu (4 at 3.41 and 1 at 3.48 Å)", "Cu2": "4 Sc at 2.80 Å, 5 Cu (1 at 2.87 and 4 at 3.41 Å) and 4 Y at 3.05 Å"}, "lowest_mixture_of_other_formulas": [{"formula": "YCu", "space_group": "Pnma", "share_of_atoms": 0.75, "formation_energy_eV_per_atom": -0.242, "structure_is_from": "the Materials Project"}, {"formula": "ScCu", "space_group": "Pm-3m", "share_of_atoms": 0.25, "formation_energy_eV_per_atom": -0.27, "structure_is_from": "the Materials Project"}], "energy_above_that_mixture_meV_per_atom": 23}, "structure": {"cell": {"a": 3.405, "c": 13.653}, "sites": [["Y", "1a", 0, 0, 0], ["Y", "2g", 0, 0, 0.2574], ["Sc", "1b", 0, 0, 0.5], ["Cu", "2h", 0.5, 0.5, 0.1273], ["Cu", "2h", 0.5, 0.5, 0.3949]], "relaxed_in": "r²SCAN", "before_relaxation": {"source": "a calculated one from the Alexandria database", "space_group": "P4/mmm", "cell": {"a": 3.432, "c": 13.673}, "sites": [["Y", "1a", 0, 0, 0], ["Y", "2g", 0, 0, 0.2578], ["Sc", "1b", 0, 0, 0.5], ["Cu", "2h", 0.5, 0.5, 0.1273], ["Cu", "2h", 0.5, 0.5, 0.3939]]}}, "notes_on_the_results": {"notes": ["The relaxed crystal is itself among the listed phases, one from Alexandria.", "No lower state came from starting with parallel spins."]}, "run_times": {"relaxation_and_ground_state": ["The learned potential PET-MAD, first guess at the structure, which DFT may not use (8 atoms): 13 s on 4 vCPUs (AMD EPYC).", "r²SCAN single point, 5 runs (8 atoms): from 7 s (200 k-points, light settings) to 14 s (600 k-points) on 4 vCPUs (AMD EPYC), summing to 48 s.", "r²SCAN relaxation (8 atoms, 256 k-points, 4 steps): 16 s on 4 vCPUs (AMD EPYC).", "r²SCAN single point with band energies (8 atoms, 256 k-points, bands at 162 k-points): 8 s on 16 vCPUs (AMD EPYC).", "Together these used 7.3 vCPU-minutes."]}}